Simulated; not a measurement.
{"formula": "SnSb2Te4", "space_group": "R-3m", "property": "effective masses", "method": {"name": "r²SCAN+rVV10 without spin–orbit coupling or phonons, as the bare bands' conductivity masses, averaged over each edge's carriers at 300 K", "program": "The DFT code and BoltzTraP2 26.3.1", "known_error": "In our tests on two lead chalcogenides, of whose gaps spin–orbit coupling takes much, masses without it were about four times the measured ones or more."}, "notes": ["A carrier's mass is the harmonic mean over directions.", "The distance to the next band is the least at one k-point, among the states within 0.1 eV of the edge.", "Coordinates of k are in the reciprocal axes of the conventional cell.", "The remaining notes are on the crystal's structure and ground state.", "Without spin–orbit coupling, a narrow gap in r²SCAN+rVV10 of a compound of Sb, Te, Hg or Tl can be too wide as well as too narrow.", "With spin–orbit coupling a gap in r²SCAN+rVV10 is usually too narrow, so it needn't be nearer the real one than the gap without."], "caution": "Some of these results are doubtful; see the notes after them.", "values": {"electron_mass_mₑ": 0.16, "electron_masses_by_direction_mₑ": {"in the ab plane": 0.12, "along c": 0.47}, "electron_density_of_states_mass_mₑ": 0.73, "effective_density_of_conduction_states_at_300_K_per_cm3": 1.6e+19, "conduction_bottom_at": "near k = (0, 0.07, 0.4)", "distance_to_the_next_conduction_band_eV": 0.07, "hole_mass_mₑ": 0.12, "hole_masses_by_direction_mₑ": {"in the ab plane": 0.093, "along c": 0.3}, "hole_density_of_states_mass_mₑ": 0.12, "effective_density_of_valence_states_at_300_K_per_cm3": 1.1e+18, "valence_top_at": "zone-boundary point k = (0, 0, 1.5)", "distance_to_the_next_valence_band_eV": 0.7}, "structure": {"cell": {"a": 4.337, "c": 41.914}, "sites": [["Sn", "3a", 0, 0, 0], ["Sb", "6c", 0, 0, 0.4254], ["Te", "6c", 0, 0, 0.1317], ["Te", "6c", 0, 0, 0.2884]], "relaxed_in": "r²SCAN+rVV10", "starting_structure": "a calculated one from the Materials Project"}, "ground_state": {"method": "r²SCAN+rVV10", "program": "dft", "energy_above_hull_meV_per_atom": 1, "magnetic_order": "none"}, "notes_on_the_results": {"notes": ["Spin–orbit coupling, which is left out, takes much of HSE06's gap, so the real masses may be far from these, and even several times lighter.", "The conduction band comes within 0.02 eV of its bottom at the zone-boundary point k = (0, 0, 1.5) too.", "Spin–orbit coupling may invert these bands, which would make these masses false."]}, "run_times": {"this_property": ["r²SCAN+rVV10 single point with band energies (7 atoms, 98 k-points, bands at 30 k-points): 10 s on 4 vCPUs (AMD EPYC).", "r²SCAN+rVV10 single point with band energies, 5 runs (7 atoms, 98 k-points): from 9 s to 21 s (both of those: bands at 248 k-points) on 16 vCPUs (AMD EPYC), summing to 68 s.", "BoltzTraP2, band interpolation and Boltzmann transport (7 atoms, 5 bands, 700 irreducible k-points): 12 s on 4 vCPUs (AMD EPYC).", "Together these used 20 vCPU-minutes."]}}